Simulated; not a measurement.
{"formula": "LaBN2", "space_group": "P-1", "property": "orbital make-up of the electronic states", "method": {"name": "r²SCAN, with Löwdin's projections of the states", "program": "our DFT code", "known_error": "In our tests on 61 crystals, our DFT code and VASP agreed within 0.05 eV on a centre and 1 point on a share nine times in ten, but another choice of orbitals often changes a share by 10 to 60% of itself, and typically moves a centre by 0.1 eV, or by 0.3 for an early metal's d and 0.7 for a metal's p."}, "notes": ["Our DFT code projects the states on free atoms' orbitals, made orthogonal by Löwdin's method, and our own script averages over energy, so counts and shares are approximate.", "A shell's centre is the mean energy of the middle 80% of its filled states, over all its element's atoms, and its marks are the means around their 10% and 90% points. Its count includes its share of the bonds, so a formally empty shell has one too.", "What a shell has below the lowest energy that is counted, as in the 2s bands of N, O and F, is left out, so its count can be short.", "Energies are from the valence-band top, and states are counted down to −12 eV. A shell may have gaps between its marks, so its centre is a mean and needn't be a level. Weight in a distant band can pull a mark far out, and the centre too.", "The shares of the highest filled and the lowest empty state are means over any states that are degenerate with them. Those within 0.3 eV can differ, since a flatter band nearby can outweigh that state.", "The rest of the states lies in shells that aren't named, such as most elements' outer s, or in no orbital, as between the atoms. Most metals' empty p shells aren't projected on, so their neighbours' counts and shares take in part of that weight.", "The d shell of La is wide enough to take in part of the neighbours' states, so its weight in the filled states can be too high.", "The f shell of La is empty in the free atom, so its count is mixed in from other states, and its weight in the filled states depends much on the projection.", "r²SCAN puts the empty f levels of La too low, so their share of the lowest empty states can be too high.", "The remaining notes are on the crystal's structure and ground state.", "The gap in r²SCAN is typically 20 to 30% too narrow, by our tests."], "values": {"filled_shells": {"La 5d": {"electrons_per_atom": 1.3, "centre_eV": -2.34, "lower_mark_eV": -5.2, "upper_mark_eV": -0.6}, "La 4f": {"electrons_per_atom": 0.2, "centre_eV": -1.43, "lower_mark_eV": -4.2, "upper_mark_eV": -0.3}, "B 2p": {"electrons_per_atom": 1.2, "centre_eV": -4.1, "lower_mark_eV": -6.3, "upper_mark_eV": -2.0}, "N 2p": {"electrons_per_atom": 4.0, "centre_eV": -2.46, "lower_mark_eV": -6.0, "upper_mark_eV": -0.5}}, "shares_within_0.3_eV_of_the_valence_band_top_percent": {"N 2p": 82, "La 5d": 7, "La 4f": 5, "B 2p": 1, "the rest": 5}, "shares_within_0.3_eV_of_the_conduction_band_bottom_percent": {"La 5d": 49, "La 4f": 21, "N 2p": 12, "B 2p": 11, "the rest": 7}, "shares_of_the_highest_filled_state_percent": {"N 2p": 83, "La 5d": 5, "La 4f": 5, "B 2p": 1, "the rest": 6}, "shares_of_the_lowest_empty_state_percent": {"La 5d": 59, "La 4f": 16, "N 2p": 12, "B 2p": 8, "the rest": 5}}, "structure": {"cell": {"a": 6.613, "b": 6.929, "c": 7.817, "alpha": 105.96, "beta": 90.6, "gamma": 115.9}, "sites": [["La", "2i", 0.0332, 0.2826, 0.0782], ["La", "2i", 0.0394, 0.2852, 0.5627], ["La", "2i", 0.4437, 0.1631, 0.7979], ["B", "2i", 0.2342, 0.0809, 0.2743], ["B", "2i", 0.3984, 0.7095, 0.8269], ["B", "2i", 0.3987, 0.7216, 0.5144], ["N", "2i", 0.0124, 0.0169, 0.7516], ["N", "2i", 0.2625, 0.5909, 0.3402], ["N", "2i", 0.2665, 0.5547, 0.9211], ["N", "2i", 0.2723, 0.715, 0.671], ["N", "2i", 0.3535, 0.14, 0.4558], ["N", "2i", 0.356, 0.1315, 0.1217]], "relaxed_in": "r²SCAN", "starting_structure": "a measured one from the Crystallography Open Database"}, "ground_state": {"method": "r²SCAN", "program": "our DFT code", "energy_above_hull_meV_per_atom": 0, "magnetic_order": "none"}, "notes_on_the_results": {"notes": ["The remaining notes are on the crystal's structure and ground state.", "An estimate puts this formula's other structure higher. It rests on a stored DFT result in our DFT code's r²SCAN+rVV10, shifted by a fit to the scale of our DFT code's r²SCAN. Only the shift depends on a structure that a learned potential relaxed."]}, "run_times": {"this_property": ["Our DFT code, r²SCAN single point with density of states (24 atoms, 100 k-points, 800-point k-mesh for the density of states): 89 s on 16 vCPUs (AMD EPYC)."]}}